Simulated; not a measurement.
{"series": "Permittivity and gap: rutile TiO₂ with 1 Zr for Ti in 8 formula units, as a (hkl) film clamped to the lattice of SnO₂", "what_changes": "the film's plane", "about": "These values are gathered from the members' own records, and the series may have further members that aren't given here. A pair of members is compared in the methods that have both. The methods disagree on it if two put it in opposite orders, each by more than any stated margin, and it's otherwise too close to tell if one is within that margin. Signs are counted likewise. A percentage is null where the mean size is within the margin. Agreement between methods doesn't show that they're right.", "quantities": [{"quantity": "1000 over the static permittivity normal to the film", "methods_and_checks": ["DFT in VASP at 0 K, in small ordered cells, from structures that the learned potential PET-MAD proposed. Each functional has its own relaxations. A ferroelectric cell's permittivity is that of one frozen domain. So a dopant or strain that makes it more polar can lower it here, and yet raise it at room temperature, by bringing the Curie point nearer. No such permittivity has a check against measurements. Of the checks against measurements that bear on such cells, r²SCAN+rVV10 passed 1 and missed 4, as the members' records say. It missed the check of changes with doping and alloying. A doped cell is one arrangement in one shape of cell, either of which can decide the sign of a change. Undoped rutile TiO₂ is much too soft here. Its permittivity in r²SCAN+rVV10 is about 270 along a and 440 along c, against a measured 90 and 167 at room temperature, and 115 and 251 at 4 K (Samara and Peercy). So it probably turns polar too readily with strain or dopants. In PBEsol even the stress-free crystal distorts, by its vibration at (½, ½, ¼), which the real one doesn't."], "members": [{"member": "(101)", "note": "By formal charges, its ions' shifts give a polarisation in µC/cm² of 6.3 in r²SCAN+rVV10, 7.4 in PBEsol and 5.7 in the LDA. Its own record lists a doubt.", "r²SCAN+rVV10": 6.8, "PBEsol": 7.9, "LDA": 7.6}, {"member": "(110)", "note": "By formal charges, its ions' shifts give a polarisation in µC/cm² of 20.7 in r²SCAN+rVV10, 23.7 in PBEsol and 27 in the LDA. Its own record lists a doubt.", "r²SCAN+rVV10": 9.3, "PBEsol": 12.4, "LDA": 10.4}], "agreement": {"margin": 0.3, "all methods": {"on_each_member's_sign": {"agree": 2, "disagree": 0}, "on_each_pair's_order": {"agree": 1, "disagree": 0}}, "PBEsol against r²SCAN+rVV10": {"on_each_member's_sign": {"agree": 2, "disagree": 0}, "on_each_pair's_order": {"agree": 1, "disagree": 0}, "mean_difference": 2.1, "mean_absolute_difference_as_percent_of_the_mean_size": 26.1, "mean_absolute_difference_in_changes_between_members_as_percent_of_their_mean_size": 80.0}, "LDA against r²SCAN+rVV10": {"on_each_member's_sign": {"agree": 2, "disagree": 0}, "on_each_pair's_order": {"agree": 1, "disagree": 0}, "mean_difference": 0.95, "mean_absolute_difference_as_percent_of_the_mean_size": 11.8, "mean_absolute_difference_in_changes_between_members_as_percent_of_their_mean_size": 12.0}}}, {"quantity": "1000 over the mean static permittivity", "methods_and_checks": ["DFT in VASP at 0 K, in small ordered cells, from structures that the learned potential PET-MAD proposed. Each functional has its own relaxations. A ferroelectric cell's permittivity is that of one frozen domain. So a dopant or strain that makes it more polar can lower it here, and yet raise it at room temperature, by bringing the Curie point nearer. No such permittivity has a check against measurements. Of the checks against measurements that bear on such cells, r²SCAN+rVV10 passed 1 and missed 4, as the members' records say. It missed the check of changes with doping and alloying. A doped cell is one arrangement in one shape of cell, either of which can decide the sign of a change. Undoped rutile TiO₂ is much too soft here. Its permittivity in r²SCAN+rVV10 is about 270 along a and 440 along c, against a measured 90 and 167 at room temperature, and 115 and 251 at 4 K (Samara and Peercy). So it probably turns polar too readily with strain or dopants. In PBEsol even the stress-free crystal distorts, by its vibration at (½, ½, ¼), which the real one doesn't."], "members": [{"member": "(101)", "note": "By formal charges, its ions' shifts give a polarisation in µC/cm² of 6.3 in r²SCAN+rVV10, 7.4 in PBEsol and 5.7 in the LDA. Its own record lists a doubt.", "r²SCAN+rVV10": 6.8, "PBEsol": 9.5, "LDA": 7.7}, {"member": "(110)", "note": "By formal charges, its ions' shifts give a polarisation in µC/cm² of 20.7 in r²SCAN+rVV10, 23.7 in PBEsol and 27 in the LDA. Its own record lists a doubt.", "r²SCAN+rVV10": 9.4, "PBEsol": 8.2, "LDA": 8.3}], "agreement": {"margin": 0.3, "all methods": {"on_each_member's_sign": {"agree": 2, "disagree": 0}, "on_each_pair's_order": {"agree": 0, "disagree": 1}}, "PBEsol against r²SCAN+rVV10": {"on_each_member's_sign": {"agree": 2, "disagree": 0}, "on_each_pair's_order": {"agree": 0, "disagree": 1}, "mean_difference": 0.75, "mean_absolute_difference_as_percent_of_the_mean_size": 24.1, "mean_absolute_difference_in_changes_between_members_as_percent_of_their_mean_size": 150.0}, "LDA against r²SCAN+rVV10": {"on_each_member's_sign": {"agree": 2, "disagree": 0}, "on_each_pair's_order": {"agree": 1, "disagree": 0}, "mean_difference": -0.1, "mean_absolute_difference_as_percent_of_the_mean_size": 12.3, "mean_absolute_difference_in_changes_between_members_as_percent_of_their_mean_size": 76.9}}}, {"quantity": "the permittivity between fields of ±1 MV/cm normal to the film", "methods_and_checks": ["DFT in VASP at 0 K, in small ordered cells, from structures that the learned potential PET-MAD proposed. Each functional has its own relaxations. Of the checks against measurements that bear on such cells, r²SCAN+rVV10 passed none and missed 1, as the members' records say. A doped cell is one arrangement in one shape of cell, either of which can decide the sign of a change."], "members": [{"member": "(101)", "note": "Its own record lists a doubt.", "r²SCAN+rVV10": 142.0, "PBEsol": 126.0, "LDA": 132.0}, {"member": "(110)", "note": "The field switches it in PBEsol. Its own record lists a doubt.", "r²SCAN+rVV10": 86.7, "PBEsol": 94.4, "LDA": 79.4}], "agreement": {"margin": 3.8, "all methods": {"on_each_member's_sign": {"agree": 2, "disagree": 0}, "on_each_pair's_order": {"agree": 1, "disagree": 0}}, "PBEsol against r²SCAN+rVV10": {"on_each_member's_sign": {"agree": 2, "disagree": 0}, "on_each_pair's_order": {"agree": 1, "disagree": 0}, "mean_difference": -4.15, "mean_absolute_difference_as_percent_of_the_mean_size": 10.4, "mean_absolute_difference_in_changes_between_members_as_percent_of_their_mean_size": 42.9}, "LDA against r²SCAN+rVV10": {"on_each_member's_sign": {"agree": 2, "disagree": 0}, "on_each_pair's_order": {"agree": 1, "disagree": 0}, "mean_difference": -8.65, "mean_absolute_difference_as_percent_of_the_mean_size": 7.6, "mean_absolute_difference_in_changes_between_members_as_percent_of_their_mean_size": 4.9}}}, {"quantity": "the gap, in eV", "methods_and_checks": ["DFT in VASP at 0 K, in small ordered cells, from structures that the learned potential PET-MAD proposed. Each functional has its own relaxations, but for the hybrids and any G₀W₀, which are on the r²SCAN+rVV10 structures. Of the checks against measurements that bear on such cells, HSE06 passed 1 and missed none, as the members' records say. A doped cell is one arrangement in one shape of cell, either of which can decide the sign of a change."], "members": [{"member": "(101)", "note": "Its own record lists a doubt.", "r²SCAN+rVV10": 2.49, "PBEsol": 2.21, "LDA": 2.11, "HSE06": 3.67, "dielectric-dependent hybrid": 3.46}, {"member": "(110)", "note": "Its own record lists a doubt.", "r²SCAN+rVV10": 2.58, "PBEsol": 2.27, "LDA": 2.21, "HSE06": 3.79, "dielectric-dependent hybrid": 3.59}], "agreement": {"margin": 0.02, "all methods": {"on_each_member's_sign": {"agree": 2, "disagree": 0}, "on_each_pair's_order": {"agree": 1, "disagree": 0}}, "PBEsol against r²SCAN+rVV10": {"on_each_member's_sign": {"agree": 2, "disagree": 0}, "on_each_pair's_order": {"agree": 1, "disagree": 0}, "mean_difference": -0.295, "mean_absolute_difference_as_percent_of_the_mean_size": 11.6, "mean_absolute_difference_in_changes_between_members_as_percent_of_their_mean_size": 33.3}, "LDA against r²SCAN+rVV10": {"on_each_member's_sign": {"agree": 2, "disagree": 0}, "on_each_pair's_order": {"agree": 1, "disagree": 0}, "mean_difference": -0.375, "mean_absolute_difference_as_percent_of_the_mean_size": 14.8, "mean_absolute_difference_in_changes_between_members_as_percent_of_their_mean_size": 11.1}, "HSE06 against r²SCAN+rVV10": {"on_each_member's_sign": {"agree": 2, "disagree": 0}, "on_each_pair's_order": {"agree": 1, "disagree": 0}, "mean_difference": 1.19, "mean_absolute_difference_as_percent_of_the_mean_size": 47.1, "mean_absolute_difference_in_changes_between_members_as_percent_of_their_mean_size": 33.3}, "dielectric-dependent hybrid against r²SCAN+rVV10": {"on_each_member's_sign": {"agree": 2, "disagree": 0}, "on_each_pair's_order": {"agree": 1, "disagree": 0}, "mean_difference": 0.99, "mean_absolute_difference_as_percent_of_the_mean_size": 39.1, "mean_absolute_difference_in_changes_between_members_as_percent_of_their_mean_size": 44.4}}}]}